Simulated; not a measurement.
{"formula": "TiCrCo", "space_group": "Amm2", "property": "plasma frequency and Fermi velocity", "method": {"name": "r²SCAN", "program": "The DFT code and BoltzTraP2 26.3.1", "known_error": "In our tests on 28 metals, its plasma frequencies missed the measured ones by 13% in the median and were mostly too high, most of all in the magnets Fe and FeSn, at 1.7 and 2.6 times the measured."}, "notes": ["BoltzTraP2 interpolated the bands from 616 irreducible k-points. The sums over the Fermi surface are at 300 K, without spin–orbit coupling. The plasma frequency is Drude's, unscreened. All electrons are taken to have one mean free path λ, which isn't calculated. Correlations that make electrons heavier are left out.", "These are the figures of the magnetic order that is given, and can change much with that order.", "The remaining notes are on the crystal's structure and ground state.", "r²SCAN puts the magnetic metals Cr, Fe and Co too low in energy beside many of their compounds, so one that has been made can seem unstable, most of all where that element is among its competing phases.", "r²SCAN can give a metal moments that are too large, or that the real one lacks, and can choose the wrong order."], "caution": "The crystal's structure or ground state is in some doubt; see the notes after the results.", "structure": {"cell": {"a": 7.688, "b": 4.769, "c": 8.421}, "sites": [["Ti", "4c", 0.1894, 0, 0], ["Ti", "4c", 0.3132, 0, 0.3303], ["Cr", "4c", 0.2535, 0, 0.6669], ["Cr", "4d", 0, 0.2443, 0.2503], ["Co", "2a", 0, 0, 0.4912], ["Co", "2b", 0.5, 0, 0.8367], ["Co", "4e", 0.5, 0.2434, 0.0797]], "relaxed_in": "r²SCAN", "starting_structure": "a guess, made by putting other elements into another crystal's structure, and relaxing or resizing it with learned potentials"}, "values": {"plasma_frequency_eV": 2.1, "rms_fermi_velocity_1e5_m_per_s": 1.6, "resistivity_times_mean_free_path_1e-16_ohm_m2": 19.7, "lowest_plasma_frequency_eV": 1.95, "highest_plasma_frequency_eV": 2.27, "resistivity_times_mean_free_path_along_best_axis_1e-16_ohm_m2": 18.3, "resistivity_times_mean_free_path_along_worst_axis_1e-16_ohm_m2": 22.2, "spin_polarisation_of_current_percent": -7}, "ground_state": {"method": "r²SCAN", "program": "dft", "energy_above_hull_meV_per_atom": 225, "magnetic_order": "ferrimagnetic", "kind_of_order_is_decided_in_this_method": false}, "notes_on_the_results": {"notes": ["The plasma frequency is 2.27 eV along b, 2.06 along a and 1.95 along c, with a root mean square of 2.10.", "The resistivity times λ is 18.3 × 10⁻¹⁶ Ω m² along b, 19.0 along a and 22.2 along c, with a harmonic mean of 19.7.", "The mean plasma frequency is 1.43 eV for the majority spin and 1.54 eV for the minority spin, which add in squares. In these sums the two spins have 0.33 and 0.53 states per eV and atom, with root-mean-square velocities of 1.76 and 1.49 × 10⁵ m/s. With one relaxation time, the current's spin polarisation is 7%, in favour of the minority spin.", "The remaining notes are on the crystal's structure and ground state.", "The magnetic order is undecided, since the lowest states are too close to rank with confidence."]}, "run_times": {"this_property": ["r²SCAN single point with band energies, 6 runs (12 atoms, 720 k-points, spin-polarised): from 41 s (bands at 93 k-points) to 96 s (bands at 320 k-points) on 16 vCPUs (AMD EPYC), summing to 6.8 min.", "BoltzTraP2, band interpolation and Boltzmann transport, 3 runs (12 atoms, 20 bands): from 9 s (93 irreducible k-points) to 13 s (616 irreducible k-points) on 4 vCPUs (AMD EPYC), summing to 32 s.", "Together these used 1.8 vCPU-hours."]}}